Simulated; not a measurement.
{"formula": "ZrAu3Zn6", "space_group": "P2_1/m", "property": "orbital make-up of the electronic states", "method": {"name": "r²SCAN, with Löwdin's projections of the states", "program": "our DFT code", "known_error": "In our tests on 61 crystals, our DFT code and VASP agreed within 0.05 eV on a centre and 1 point on a share nine times in ten, but another choice of orbitals often changes a share by 10 to 60% of itself, and typically moves a centre by 0.1 eV, or by 0.3 for an early metal's d and 0.7 for a metal's p."}, "notes": ["Our DFT code projects the states on free atoms' orbitals, made orthogonal by Löwdin's method, and our own script averages over energy, so counts and shares are approximate.", "A shell's centre is the mean energy of the middle 80% of its filled states, over all its element's atoms, and its marks are the means around their 10% and 90% points. Its count includes its share of the bonds, so a formally empty shell has one too.", "In our tests against measurement (in arXiv:1505.05245 and arXiv:2007.11150), r²SCAN put the d states of Zn and Cd 1.6 to 3.2 eV too high.", "Energies are from the Fermi level, and states are counted down to −12 eV, or −17 for Zr 4d and Zn 3d. A shell may have gaps between its marks, so its centre is a mean and needn't be a level. Weight in a distant band can pull a mark far out, and the centre too.", "Densities of states are of both spins, and are converged to about 5%, except beside narrow peaks and in dips. Those at the Fermi level are averaged over about 0.1 eV, so beside a steep edge they take in its tail.", "These states are calculated without spin–orbit coupling, which would split Au 5d."], "caution": "Some of these results are doubtful; see the notes after them.", "structure": {"cell": {"a": 8.7, "b": 3.39, "c": 11.663, "beta": 104.7}, "sites": [["Zr", "2e", 0.0263, 0.25, 0.2567], ["Au", "2e", 0.318, 0.25, 0.4328], ["Au", "2e", 0.6432, 0.25, 0.178], ["Au", "2e", 0.8772, 0.25, 0.9167], ["Zn", "2e", 0.1907, 0.25, 0.6559], ["Zn", "2e", 0.1876, 0.25, 0.9173], ["Zn", "2e", 0.3415, 0.25, 0.212], ["Zn", "2e", 0.5787, 0.25, 0.9403], ["Zn", "2e", 0.59, 0.25, 0.3893], ["Zn", "2e", 0.9001, 0.25, 0.5288]], "relaxed_in": "r²SCAN", "starting_structure": "a calculated one from the Alexandria database"}, "values": {"filled_shells": {"Zr 4d": {"electrons_per_atom": 3.5, "centre_eV": -2.1, "lower_mark_eV": -6.2, "upper_mark_eV": -0.3}, "Au 5d": {"electrons_per_atom": 9.7, "centre_eV": -5.15, "lower_mark_eV": -7.0, "upper_mark_eV": -3.9}, "Zn 3d": {"electrons_per_atom": 10.0, "centre_eV": -7.68, "lower_mark_eV": -8.2, "upper_mark_eV": -6.9}}, "states_at_the_fermi_level_per_eV_per_atom": 0.33, "mean_states_per_eV_per_atom_in_ranges_from_the_fermi_level": {"−1.5 to 0 eV": 0.37, "−0.3 to 0 eV": 0.37, "0 to 0.3 eV": 0.32, "0 to 1.5 eV": 0.33}, "shares_at_the_fermi_level_percent": {"Zr 4d": 38, "Au 5d": 6, "Zn 3d": 1, "the rest": 55}, "states_at_the_fermi_level_per_eV_per_atom_of_its_element": {"Zr 4d": 1.25, "Au 5d": 0.064, "Zn 3d": 0.007}}, "ground_state": {"method": "r²SCAN", "program": "our DFT code", "energy_above_hull_meV_per_atom": 63, "magnetic_order": "none"}, "notes_on_the_results": {"notes": ["Within 1.5 eV of the Fermi level the density of states, per eV and atom and averaged over about 0.1 eV, is highest (0.41) at the upper end of that range. Within 1.5 eV of the Fermi level it is lowest (0.21) at +0.50 eV.", "The rest of the states lies in shells that aren't named, such as most elements' outer s, or in no orbital, as between the atoms. At the Fermi level it is so large that the named shells are a poor description. Most metals' empty p shells aren't projected on, so their neighbours' counts and shares take in part of that weight."]}, "run_times": {"this_property": ["Our DFT code, r²SCAN single point with density of states (20 atoms, 220 k-points, 912-point k-mesh for the density of states): 3.0 min on 16 vCPUs (Intel Xeon)."]}}